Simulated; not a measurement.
{"formula": "CaAl2Si3O10·3H2O", "space_group": "Cc", "property": "effective masses", "method": {"name": "r²SCAN without spin–orbit coupling or phonons, as the bare bands' conductivity masses, averaged over each edge's carriers at 300 K", "program": "The DFT code and BoltzTraP2 26.3.1", "known_error": "We have no test on bands as narrow as its holes', whose masses depend strongly on the functional, and whose real carriers often hop as small polarons, while in our tests the electrons' masses of 12 semiconductors were 8% off HSE06's."}, "notes": ["A carrier's mass is the harmonic mean over directions.", "The distance to the next band is the least at one k-point, among the states within 0.1 eV of the edge.", "Values are capped at 50 mₑ. A heavier mass is only rough, and the interpolation's noise can make it far too light.", "The remaining notes are on the crystal's structure and ground state.", "The gap in r²SCAN is typically 20 to 30% too narrow, by our tests."], "structure": {"cell": {"a": 6.512, "b": 18.956, "c": 9.771, "beta": 109.06}, "sites": [["Ca", "4a", -0.0048, 0.1073, -0.0096], ["Al", "4a", 0.1829, 0.0327, 0.3736], ["Al", "4a", 0.269, 0.2121, 0.537], ["H", "4a", 0.0694, 0.4685, 0.3849], ["H", "4a", 0.0214, 0.3943, 0.3104], ["H", "4a", 0.3349, 0.3075, 0.2107], ["H", "4a", 0.3644, 0.2012, 0.982], ["H", "4a", 0.434, 0.2551, 0.3432], ["H", "4a", 0.4523, 0.1597, 0.127], ["Si", "4a", 0.0756, 0.0824, 0.6392], ["Si", "4a", 0.1035, 0.3798, 0.9363], ["Si", "4a", 0.3952, 0.3329, 0.7687], ["O", "4a", 0.0172, 0.2186, 0.4003], ["O", "4a", 0.0398, 0.0988, 0.255], ["O", "4a", 0.1085, 0.0503, 0.798], ["O", "4a", 0.1061, 0.021, 0.5296], ["O", "4a", 0.135, 0.4228, 0.3764], ["O", "4a", 0.1698, 0.3622, 0.7913], ["O", "4a", 0.2488, 0.145, 0.654], ["O", "4a", 0.3258, 0.3888, 0.0724], ["O", "4a", 0.333, 0.2959, 0.6121], ["O", "4a", 0.3195, 0.1729, 0.0501], ["O", "4a", 0.4064, 0.3045, 0.3138], ["O", "4a", 0.4596, 0.049, 0.4093], ["O", "4a", 0.4713, 0.1867, 0.4653]], "relaxed_in": "r²SCAN", "starting_structure": "a calculated one from the Materials Project"}, "values": {"electron_mass_mₑ": 0.52, "electron_masses_by_direction_mₑ": {"at 17° from the normal to the bc plane": 0.51, "across that direction": 0.52}, "electron_density_of_states_mass_mₑ": 0.51, "effective_density_of_conduction_states_at_300_K_per_cm3": 9.2e+18, "conduction_bottom_at": "Γ", "distance_to_the_next_conduction_band_eV": 1.62, "hole_mass_mₑ": 10, "hole_masses_by_direction_mₑ": {"along a": 3.8, "normal to the ab plane": "over 50", "along b": "over 50"}, "hole_density_of_states_mass_mₑ": 12, "effective_density_of_valence_states_at_300_K_per_cm3": 1e+21, "valence_top_at": "Γ", "distance_to_the_next_valence_band_eV": 0.0}, "ground_state": {"method": "r²SCAN", "program": "dft", "energy_above_hull_meV_per_atom": 8, "magnetic_order": "none"}, "notes_on_the_results": {"notes": ["Holes, whose edge lies at Γ: 3.80 mₑ along a, 64 normal to the ab plane and 100 along b, with a harmonic mean of 10.4. Their density-of-states mass, with all bands and valleys, is 11.7 mₑ. At the edge's own wavevector, the next band lies 0.04 eV lower. Among the states within 0.1 eV of the edge, that vertical distance falls to zero."]}, "run_times": {"this_property": ["r²SCAN single point with band energies, 5 runs (50 atoms, 20 k-points): from 29 s (bands at 38 k-points) to 3.1 min (bands at 320 k-points) on 16 vCPUs (AMD EPYC), summing to 8.9 min.", "BoltzTraP2, band interpolation and Boltzmann transport (50 atoms, 10 bands, 352 irreducible k-points): 4 s on 4 vCPUs (AMD EPYC).", "Together these used 2.4 vCPU-hours."]}}